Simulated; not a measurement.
{"formula": "Pb2NiPaS5", "space_group": "Cmc2_1", "property": "band gap", "method": {"name": "HSE06, without phonons or spin–orbit coupling, but for the values that name the coupling", "program": "dft", "known_error": "In our tests on 44 magnetic insulators of 3d metals, HSE06 missed the measured gap, mostly an edge of absorption, by 0.7 eV on average, and was usually too wide."}, "notes": ["Whether the gap is direct is judged in the zone of the magnetic cell, which is twice as large as the crystal's primitive cell and folds its bands.", "HSE06 can open a false gap in a magnetic chalcogenide, pnictide or intermetallic compound of V, Cr, Fe, Co or Ni that is really a metal, or make a real gap far too wide: in one of our tests three times the measured one.", "That is with the moments along c, and is only an estimate, since a magnet's band edges may be other states in the two methods.", "The remaining notes are on the crystal's structure and ground state.", "Few compounds of Pa have been made, so a missing competing phase is likelier than usual.", "r²SCAN's large moments can open a gap in a chalcogenide or pnictide of Fe, Co or Ni that is really a metal, as FeSe is, though a real gap may also be over twice as wide.", "r²SCAN can choose the wrong magnetic order, or give one to a crystal that really has none."], "caution": "The crystal's structure or ground state is in some doubt; see the notes after the results.", "structure": {"cell": {"a": 4.022, "b": 17.026, "c": 12.48}, "sites": [["Pb", "4a", 0, 0.0877, 0], ["Pb", "4a", 0, 0.1165, 0.3308], ["Ni", "4a", 0, 0.4363, 0.2314], ["Pa", "4a", 0, 0.1945, 0.65], ["S", "4a", 0, 0.0379, 0.6519], ["S", "4a", 0, 0.2977, 0.009], ["S", "4a", 0, 0.3075, 0.289], ["S", "4a", 0, 0.3505, 0.6636], ["S", "4a", 0, 0.5, 0.8903]], "relaxed_in": "r²SCAN", "starting_structure": "a calculated one from the Alexandria database"}, "values": {"band_gap_eV": 1.66, "gap_type": "direct", "least_direct_gap_eV": 1.66, "band_gap_with_spin_orbit_eV": 1.62, "sizes_of_the_largest_moments_within_atomic_spheres_μB": {"Ni": 0.92}}, "ground_state": {"method": "r²SCAN", "program": "dft", "energy_above_hull_meV_per_atom": 20, "band_gap_eV": 0.46, "band_gap_with_spin_orbit_eV": 0.42, "magnetic_order": "antiferromagnetic"}, "notes_on_the_results": {"notes": ["The gap with spin–orbit coupling is HSE06's, less the 0.04 eV that the coupling takes from the gap in r²SCAN on this structure.", "The coupling changes the ground state's gap by at most a third, and on average narrows its direct gaps by under a third of the least one, so the bands are taken not to be inverted by it.", "The remaining notes are on the crystal's structure and ground state.", "The ground state's band edges weren't searched for again with spin–orbit coupling, so its gap with that may be too wide."]}, "run_times": {"this_property": ["HSE06 single point with band energies, with its SCF unconverged (36 atoms, 10 k-points, bands at 7 k-points, spin-polarised): 5.4 min on 32 vCPUs (Intel Xeon).", "HSE06 single point with band energies (36 atoms, 10 k-points, bands at 7 k-points, spin-polarised): 32 min on 32 vCPUs (Intel Xeon).", "Together these used 20 vCPU-hours."]}}